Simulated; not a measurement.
{"formula": "Ba2PmMoO6", "space_group": "C2/m", "property": "refractive index and optical absorption", "method": {"name": "r²SCAN+U by independent particles, moved to HSE06's gap, without excitons, local fields, phonons or spin–orbit coupling", "program": "our DFT code", "known_error": "We have no test on magnets or with 4f electrons held in the core, and in our tests on 54 other crystals with direct gaps over 1.2 eV, it missed the refractive index measured below the gap by 3% on average."}, "notes": ["In a magnet one shift for all transitions is crude, and those within an ion's own shell, which colour many such crystals, are missing. The 4f electrons of Pm are held in the core, so every transition from or to them is missing, and the real crystal can absorb light below these onsets.", "The onsets share the error of HSE06's gap. In our one test on a magnet of a 4d or 5d metal HSE06's gap was about 2 eV wider than the measured one, and in 44 magnetic insulators of 3d metals it missed by 0.7 eV on average.", "The remaining notes are on the crystal's structure and ground state.", "Pm is calculated as trivalent, with its 4f electrons held in the core, so their moment and levels are left out. Its PAW file is pslibrary's, regenerated with an added f projector that was set by agreement with VASP.", "The gap in r²SCAN+U may be too narrow, but a U on Mo or W can also open a gap in a crystal that is really a metal.", "r²SCAN+U can choose the wrong magnetic order, or give one to a crystal that really has none.", "A U can give moments to a compound with one d electron that really has none, as it does the metal SrVO₃, and VO₂, whose ions really pair."], "caution": "Some of these results are doubtful; see the notes after them.", "values": {"refractive_index_at_long_wavelengths": 2.21, "electronic_permittivity": 4.86, "refractive_index_at_589_nm": 2.28, "refractive_index_at_589_nm_by_polarisation": {"along c": 2.26, "along b": 2.27, "perpendicular to the bc plane": 2.31}, "birefringence_at_long_wavelengths": 0.053, "birefringence_at_589_nm": 0.053, "abbe_number": null, "onset_of_direct_absorption_at_1_per_μm_eV": 3.06, "onset_above_band_gap_eV": 1.81, "onset_of_direct_absorption_at_10_per_μm_eV": 3.11, "direct_absorption_at_589_nm_per_μm": 0.55, "efficiency_of_an_ideal_solar_cell_0.5_μm_thick_by_direct_absorption_percent": 12.8}, "structure": {"cell": {"a": 8.384, "b": 8.661, "c": 5.978, "beta": 134.43}, "sites": [["Ba", "4g", 0, 0.2521, 0], ["Pm", "2c", 0, 0, 0.5], ["Mo", "2d", 0, 0.5, 0.5], ["O", "4h", 0, 0.2666, 0.5], ["O", "4i", 0.235, 0, 0.419], ["O", "4i", 0.3084, 0, 0.0346]], "relaxed_in": "r²SCAN+U (U = 2.7 eV on Mo)", "starting_structure": "a calculated one, made by putting other elements into a structure from the Materials Project or the Crystallography Open Database and relaxing it with the learned potential PET-OMat"}, "ground_state": {"method": "r²SCAN+U", "program": "our DFT code", "energy_above_hull_meV_per_atom": 0, "magnetic_order_without_4f_moments": "antiferromagnetic"}, "notes_on_the_results": {"notes": ["Every transition is moved up by 0.29 eV, which makes the least direct gap 1.30 eV, as in HSE06. The band gap in HSE06 is 1.25 eV, and without phonons nothing is absorbed between the two.", "The transition across r²SCAN+U's least direct gap is forbidden or nearly so: its Kane energy 2|p|²/m is under 0.01 eV. The first transition at that point whose mean Kane energy is 1 eV or more lies 2.64 eV higher.", "Direct absorption that is under 1 per μm, but can still matter in a thick piece, begins at the least direct gap of 1.30 eV.", "Some polarisation reaches 1 per μm at 1.56 eV, and each has done so by 2.65 eV. But they don't all reach it at once until 3.16 eV.", "Up to 8 eV, the mean ε₂, smoothed by 0.1 eV, has peaks of 0.19 at 1.7 eV, 1.4 at 3.2 eV and 4.6 at 5.1 eV.", "Light of 589 nm lies above the direct gap, so the index there is the real part of a complex one, which we haven't tested and which can change fast with the wavelength. The mean index rises by 0.0970 from 656 to 486 nm, for an Abbe number of 13.2, which doesn't count, since the crystal absorbs at or near those wavelengths.", "Sunlight (AM1.5G) offers 37.4 mA/cm² above the band gap of 1.25 eV, of which a film 500 nm thick on a mirror, with no reflection at its front, absorbs 14.9. With only the radiative loss of a perfect absorber with that gap, a film's efficiency would be 12.8%.", "HSE06 can hold up moments and open a false gap in a compound of a 4d or 5d metal that is really a metal, as many ruthenates and molybdates are."]}, "run_times": {"this_property": ["Our DFT code, HSE06 single point with band energies, 2 runs (20 atoms, 30 k-points, bands at 5 k-points, spin-polarised): 10 to 13 min each on 16 vCPUs (Intel Xeon).", "Our DFT code, PBEsol+U single point, 2 runs (20 atoms, 8 k-points, spin-polarised): 23 to 35 s each on 4 vCPUs (Intel Xeon).", "Our DFT code, PBEsol+U search for the lowest filling of the orbitals (20 atoms, 8 k-points, spin-polarised, light settings): 2.7 min on 4 vCPUs (Intel Xeon).", "Our DFT code, r²SCAN+U single point with independent-particle optics (20 atoms, 144 k-points, 186 bands, k·p interpolation between the k-points, spin-polarised): 2.5 min on 16 vCPUs (Intel Xeon).", "Our DFT code, r²SCAN+U single point with independent-particle optics (20 atoms, 144 k-points, 1 k-point for the optics, 67 empty bands, spin-polarised): 70 s on 16 vCPUs (Intel Xeon).", "Together these used 7.2 vCPU-hours."]}}